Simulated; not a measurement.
{"formula": "Np3Se5", "space_group": "Pnma", "property": "band gap", "method": {"name": "HSE06, without phonons or spin–orbit coupling", "program": "dft", "known_error": "We have no test on such magnets, and in our tests on four magnetic dioxides of actinides HSE06 missed the measured gap by 0.3 eV on average."}, "notes": ["HSE06 with spin–orbit coupling isn't set up here for magnets.", "Spin–orbit coupling, which is left out, splits a partly filled f shell, and may change this gap markedly.", "The remaining notes are on the crystal's structure and ground state.", "A partly filled 5f shell has several states in r²SCAN, and a calculation can end in one that is up to 0.1 eV per atom above the lowest, with another gap and another ranking of the magnetic orders.", "The ground state's moments on neptunium are the spins alone, without the orbital moments that spin–orbit coupling brings. The real moments on neptunium, and their order, may be quite different, or they may vanish.", "r²SCAN puts the filled 5f levels of neptunium too high and the empty ones too low, so the real gap may be much wider than r²SCAN's.", "The ground state's band edges weren't searched for again with spin–orbit coupling, so its gap with that may be too wide. The ground state's two gaps alone don't show whether spin–orbit coupling has inverted the bands.", "r²SCAN can choose the wrong magnetic order, or give one to a crystal that really has none."], "values": {"band_gap_eV": 1.09, "gap_type": "direct", "valence_top_at": "Γ", "conduction_bottom_at": "Γ", "least_direct_gap_eV": 1.09, "band_gap_with_spin_orbit_eV": null}, "structure": {"cell": {"a": 12.426, "b": 8.423, "c": 7.857}, "sites": [["Np", "4c", 0.0048, 0.25, 0.0617], ["Np", "8d", 0.1768, 0.4982, 0.5221], ["Se", "4c", 0.0009, 0.25, 0.4564], ["Se", "4c", 0.1868, 0.25, 0.8331], ["Se", "4c", 0.2874, 0.25, 0.3068], ["Se", "8d", 0.0971, 0.5388, 0.1671]], "relaxed_in": "r²SCAN", "starting_structure": "a measured one from the Crystallography Open Database"}, "ground_state": {"method": "r²SCAN", "program": "dft", "energy_above_hull_meV_per_atom": 0, "band_gap_eV": 0.39, "band_gap_with_spin_orbit_eV": 0.24, "magnetic_order": "ferromagnetic"}, "notes_on_the_results": {"notes": ["Both edges belong to the majority spin."]}, "run_times": {"this_property": ["HSE06 single point with band energies, with its SCF unconverged, 2 runs (32 atoms, 8 k-points, bands at 4 k-points, spin-polarised): 13 min each on 32 vCPUs (Intel Xeon).", "PBEsol+U single point, with its SCF unconverged, 2 runs (32 atoms, 4 k-points, spin-polarised): 8.4 to 13 min each on 4 vCPUs (Intel Xeon).", "PBEsol+U single point (32 atoms, 4 k-points, spin-polarised): 13 min on 16 vCPUs (Intel Xeon).", "PBEsol+U search for the lowest filling of the orbitals, with its SCF unconverged (32 atoms, 4 k-points, spin-polarised, light settings): 6.2 min on 4 vCPUs (Intel Xeon).", "HSE06 single point with band energies (32 atoms, 8 k-points, bands at 4 k-points, spin-polarised): 1.9 h on 32 vCPUs (Intel Xeon).", "Together these used 79 vCPU-hours."]}}